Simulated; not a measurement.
{"title": "GaCl₃(g) → GaCl₂* + Cl*, at two top atoms that face each other across a trough (bare Ga and bare N) on GaN(10-10)", "sort": "dissociative adsorption", "process": "epitaxy on GaN from the vapour, or its doping, pretreatment or contamination", "equation": "GaCl₃(g) → GaCl₂* + Cl*", "surface": "GaN(10-10): the unreconstructed m-plane. It is clean. The site is two top atoms that face each other across a trough (Ga and N), which are bare. In the equation, * marks a group on the surface.", "molecules": ["gallium trichloride"], "series": [{"series": "dissociative adsorption, as the reaction changes (crystal: GaN; face: (10-10); cover of the other sites: none; at two top atoms that face each other across a trough (bare Ga and bare N))", "what_changes": "the reaction", "here": "GaCl₃(g) → GaCl₂* + Cl*"}, {"series": "dissociative adsorption, as the site changes (reaction: GaCl₃(g) → GaCl₂* + Cl*; crystal: GaN; face: (10-10); cover of the other sites: none)", "what_changes": "the site", "here": "at two top atoms that face each other across a trough (bare Ga and bare N)"}, {"series": "dissociative adsorption, as the crystal changes (reaction: GaCl₃(g) → GaCl₂* + Cl*; face: (10-10); cover of the other sites: none; site: two top atoms that face each other across a trough)", "what_changes": "the crystal", "here": "GaN, at two top atoms that face each other across a trough (bare Ga and bare N)"}], "method": {"slab": "The slab has 6 atomic layers, and was built at the bulk's r²SCAN+rVV10 lattice constants. Its lowest two layers are held, as is the underside's ending of H. The top's reconstruction and cover were chosen, and weren't tested against others. For this record DFT relaxed all but the 48 held atoms of the slab's 112 (Ga₄₈N₄₈H₁₆), in a periodic cell of 12.71 by 10.35 Å at 90° (1.32 nm²) that is 25 Å high.", "dft": "Plane-wave PAW DFT in our DFT code, with a cutoff of 510 eV (around which the plane waves fade out), a 2×2 mesh of k-points shifted from Γ by 0.5 and 0.5 of a step, Gaussian smearing of 0.02 eV and a dipole correction. Each gas is one molecule in a box, at the same cutoff. Structures were converged on r²SCAN+rVV10's own forces, to 0.03 eV/Å unless a doubt says otherwise, by our optimiser, in which a learned potential only chooses the next point. Each energy is then a single point with a search for lower electronic states, magnetic ones included. The values in HSE06-D3(BJ), rev-vdW-DF2, RPBE and ωB97M-V are such single points on r²SCAN+rVV10's structures, and not those methods' own minima or saddles. RPBE has no dispersion term, so can put a state that dispersion binds, as it does a large adsorbed molecule, far too high.", "search": "Paths were searched with the potential PET-MAD (PET-MAD-S 1.6, learned from r²SCAN without spin), with D3(BJ) added. From 2 choices of reacting atoms it relaxed 305 poses with the bonds half made, tried to climb from 48 of them to saddles, and drove the bonds from 30 other starts, and found 34 paths, repeats included. The choices were of these sorts: GaCl₂ goes to the Ga atom and Cl to the N atom; GaCl₂ goes to the N atom and Cl to the Ga atom. One of the lowest paths was then tried in DFT. A path, or another reaction altogether, may exist.", "zero_point_terms": "They are harmonic, from the vibrations of 12 atoms at and around the reacting bonds, with all the others held. Each is for r²SCAN+rVV10's own states, and needn't suit a method whose value is between others.", "warnings": "The optimiser's points go through the program's interface for dynamics, which can warn of a trajectory's energy whenever the search jumps to an unrelated structure. A real change of electronic state at a given structure shows against its single point, and is then listed as a doubt."}, "known_errors": ["This sort of step missed our check against measurements. Against 3 measured activation energies of hydrides' and HCl's sticking on Si(001) and Ge(001), with zero-point terms added and the lowest of our mechanisms for each, r²SCAN+rVV10 was off by 0.33 eV on average (98% of their mean size), and too low in each. On the same structures the error was 0.26 eV (77%) in HSE06-D3(BJ), 0.21 eV (62%) in rev-vdW-DF2, 0.19 eV (57%) in RPBE. An apparent activation energy of sticking is only a rough measure of the saddle's energy from the gas.", "In 94 random steps of this kind, a second search with two to four times the tries found a path more than 0.1 eV lower, or one with no barrier, in 6, where barriers averaged 1.0 eV. Six slower ones hadn't ended, and neither search can find a mechanism that wasn't among its routes.", "On our structures, mostly of non-metals, VASP's single points repeated 133 of r²SCAN+rVV10's barriers to 0.008 eV on average (1% of their mean size), and 159 reaction energies to 0.012 eV (1%). A finer k-mesh moved such values by under 0.01 eV on average (under 1%), and by 0.17 eV at most.", "Energies are electronic ones, extrapolated to no smearing, with no zero-point, thermal or entropy terms and no spin–orbit coupling. They hold for this slab and coverage, and the slab's size wasn't varied for this case."], "doubts": ["Some of these results are doubtful; see the notes after them."], "reacting_bonds": {"where_the_product's_search_began": "GaCl₂ goes to the Ga atom and Cl to the N atom", "bonds_to_form": ["Ga113–Ga2", "Cl114–N14"], "bonds_to_break": ["Ga113–Cl114"]}, "outcome": "No path for this step was found, so the barrier is unknown. One search ended thus: “It reacted in another way first.” The product is the lowest that a separate search with the potential found, relaxed by DFT.", "values": [{"quantity": "barrier", "definition": "No path was found.", "eV": null}, {"quantity": "adsorption energy", "definition": "The energy of the adsorbed complex less that of the reactants apart. It's negative where the gas binds, before it reacts. Only places near the reacting sites were searched.", "eV": {"r²SCAN+rVV10": -3.25, "HSE06-D3(BJ)": -3.47, "rev-vdW-DF2": -2.86, "RPBE": -1.78, "ωB97M-V": -3.32}, "agreement": "The slab's 4 methods with dispersion agree on the sign, and span 0.61 eV, or 19% of r²SCAN+rVV10's value. RPBE, without dispersion, has the same sign as r²SCAN+rVV10.", "zero_point_term_to_add_eV": {"r²SCAN+rVV10": 0.03}}, {"quantity": "reaction energy", "definition": "The energy of the surface after the step less that of the reactants apart. It's negative where the step releases energy.", "eV": null, "withheld_because": ["The surface after the step isn't the equation's product, since Cl114–N14 parted again as it relaxed."]}], "states": {"about": "All of these are r²SCAN+rVV10's, unless a key names another method. An atom's number is its place in the cell, and a bonded neighbour is any atom within about 1.3 times the sum of the covalent radii, which at a saddle can be a mere contact. Energies count from the surface before the step, with any arriving gas far away. A slab's gap and edges are those of the whole thin slab at its k-points, surface states and underside included, so they aren't the material's own. Those points omit Γ, so they can overstate even the slab's gap, and serve only to compare states. Where a molecule has no bound empty level, its LUMO is a state of its box. The dipole is the whole cell's, and is positive where its positive end is on top.", "in_order": [{"state": "the surface before the step", "is": "a minimum", "bonded_neighbours_Å": {"Ga2": "N6 1.81, N22 1.90, N23 1.90", "N14": "Ga10 1.81, Ga18 1.88, Ga19 1.88"}, "bader_charges_e": {"Ga2": 1.55, "N14": -1.59}, "gap_eV": {"r²SCAN+rVV10": 2.66, "HSE06-D3(BJ)": 3.49}, "band_edges_from_the_vacuum_eV": {"r²SCAN+rVV10": {"highest_filled": -5.93, "lowest_empty": -3.26}, "HSE06-D3(BJ)": {"highest_filled": -6.32, "lowest_empty": -2.84}}, "dipole_e_Å": 0.14}, {"state": "the arriving gas", "is": "a molecule of GaCl₃", "lengths_Å": {"Ga113–Cl114": 2.1}, "bonded_neighbours_Å": {"Ga113": "Cl114 2.10, Cl115 2.10, Cl116 2.10", "Cl114": "Ga113 2.10"}, "bader_charges_e": {"Ga113": 1.61, "Cl114": -0.54}, "homo_lumo_gap_eV": {"r²SCAN+rVV10": 5.66, "HSE06-D3(BJ)": 6.6}}, {"state": "the adsorbed complex", "is": "a minimum off the path, the lowest that was found with the gas whole, which may lie at another site", "energy_eV": -3.25, "lengths_Å": {"Ga113–Cl114": 2.28, "Ga113–N14": 1.88, "Cl116–Ga10": 2.36}, "bonded_neighbours_Å": {"Ga10": "N30 1.89, N31 1.91, N14 1.94, Cl116 2.36", "N14": "Ga113 1.88, Ga10 1.94, Ga19 1.94, Ga18 1.97", "Ga113": "N14 1.88, Cl115 2.13, Cl114 2.28, Cl116 2.39", "Cl114": "Ga113 2.28, Ga2 2.49", "Cl116": "Ga10 2.36, Ga113 2.39"}, "bader_charges_e": {"Ga10": 1.67, "N14": -1.64, "Ga113": 1.64, "Cl114": -0.6, "Cl116": -0.6, "sum over the atoms from the gas": -0.13}, "gap_eV": {"r²SCAN+rVV10": 2.58, "HSE06-D3(BJ)": 3.44}, "dipole_e_Å": -0.11, "other_bonds_since_the_reactants": "Ga2–Cl114, Ga10–Cl116 and N14–Ga113 formed"}, {"state": "the surface after the step", "is": "a minimum", "lengths_Å": {"Ga113–Ga2": 3.08, "Cl114–N14": 3.46, "Ga113–Cl114": 3.54}, "bonded_neighbours_Å": {"Ga2": "N22 1.93, N6 1.95, N23 1.95, Cl114 2.18", "N14": "Ga10 1.82, Ga19 1.86, Ga18 1.86", "Ga113": "N6 1.96, N7 2.08, Cl115 2.13, Cl116 2.30", "Cl114": "Ga2 2.18"}, "bader_charges_e": {"Ga2": 1.67, "N14": -1.61, "Ga113": 1.64, "Cl114": -0.63, "sum over the atoms from the gas": -0.16}, "gap_eV": {"r²SCAN+rVV10": 2.29, "HSE06-D3(BJ)": 3.17}, "band_edges_from_the_vacuum_eV": {"r²SCAN+rVV10": {"highest_filled": -6.19, "lowest_empty": -3.9}, "HSE06-D3(BJ)": {"highest_filled": -6.69, "lowest_empty": -3.52}}, "dipole_e_Å": -0.36, "other_bonds_since_the_reactants": "Ga2–Cl114, N6–Ga113, N7–Ga113 and Ga10–Cl116 formed"}]}, "structures": {"about": "Positions in Å of the reacting groups and the atoms that hold them, with the vacuum along +z. The slab is periodic in its plane, so two bonded atoms may be printed a cell apart. The minima and saddles are r²SCAN+rVV10's.", "the surface before the step": "Ga2 4.77 2.72 13.64; N6 4.77 4.51 13.89; N7 7.94 4.51 13.89; Ga10 4.77 -2.45 13.64; N14 4.77 -0.66 13.89; Ga18 3.18 -0.04 13.09; Ga19 6.35 -0.04 13.09; N22 3.18 1.90 13.00; N23 6.35 1.90 13.00", "the surface after the step": "Ga2 4.71 2.55 13.92; N6 4.92 4.49 13.93; N7 7.79 4.56 13.96; Ga10 4.82 7.85 13.80; N14 4.77 -0.69 13.84; Ga18 3.19 -0.05 13.09; Ga19 6.34 -0.04 13.07; N22 3.18 1.91 12.95; N23 6.32 1.92 13.00; Ga113 6.24 4.82 15.34; Cl114 4.21 1.99 15.97; Cl115 6.91 3.83 17.09; Cl116 5.70 6.98 15.94"}, "notes_on_the_results": {"doubts": ["One of the potential's lowest adsorbed complexes reacted as DFT relaxed it, by this step or another, so there may be a way with no barrier, or a deeper well before the saddle."]}, "run_times": ["relaxations with the learned potential PET-MAD and D3(BJ) (112 atoms): 22 s on 8 vCPUs (Intel Xeon).", "search for the step's paths with the learned potential PET-MAD and D3(BJ), 2 runs (116 atoms): 2,202 to 4,491 s each on 16 vCPUs (AMD EPYC).", "r²SCAN+rVV10 relaxation in our DFT code, with the learned potential PET-MAD choosing the steps, 7 runs (112 to 116 atoms): 55 to 453 s each on 16 vCPUs (AMD EPYC, Intel Xeon).", "r²SCAN+rVV10 single point in our DFT code, with a search for lower electronic states, 7 runs (112 to 116 atoms): 89 to 409 s each on 16 vCPUs (AMD EPYC, AMD EPYC 9755, Intel Xeon).", "r²SCAN+rVV10 relaxation of a molecule in our DFT code, with the learned potential PET-MAD choosing the steps (4 atoms): 15 s on 8 vCPUs (AMD EPYC).", "r²SCAN+rVV10 single point of a molecule in our DFT code, with a search for lower electronic states (4 atoms): 17 s on 8 vCPUs (AMD EPYC).", "r²SCAN+rVV10 search for saddles and their ends in our DFT code, with the learned potential PET-MAD choosing the steps, 2 runs (116 atoms): 438 to 855 s each on 16 vCPUs (AMD EPYC, Intel Xeon).", "search for the lowest product with the learned potential PET-MAD and D3(BJ) (116 atoms): 398 s on 16 vCPUs (AMD EPYC).", "rev-vdW-DF2 single point of a molecule in our DFT code, with a search for lower electronic states (4 atoms): 13 s on 8 vCPUs (AMD EPYC).", "RPBE single point of a molecule in our DFT code, with a search for lower electronic states (4 atoms): 8 s on 8 vCPUs (AMD EPYC).", "HSE06-D3(BJ) single point of a molecule in our DFT code, with a search for lower electronic states (4 atoms): 15 s on 8 vCPUs (AMD EPYC).", "ωB97M-V single point of a molecule in our DFT code, with a search for lower electronic states (4 atoms): 29 s on 8 vCPUs (AMD EPYC).", "rev-vdW-DF2 single point in our DFT code, with a search for lower electronic states, 4 runs (112 to 116 atoms): 70 to 165 s each on 16 vCPUs (AMD EPYC).", "RPBE single point in our DFT code, with a search for lower electronic states, 4 runs (112 to 116 atoms): 53 to 247 s each on 16 vCPUs (AMD EPYC, Intel Xeon).", "HSE06-D3(BJ) single point in our DFT code, with a search for lower electronic states (112 atoms): 26 s on one H200.", "ωB97M-V single point in our DFT code, with a search for lower electronic states (112 atoms): 59 s on one H200.", "HSE06-D3(BJ) single point in our DFT code, with a search for lower electronic states, 3 runs (116 atoms): 24 to 27 s each on one H100.", "ωB97M-V single point in our DFT code, with a search for lower electronic states, 3 runs (116 atoms): 68 to 73 s each on one H100.", "r²SCAN+rVV10 force constants by finite differences in our DFT code, 4 runs (112 to 116 atoms): 834 to 3,424 s each on 16 vCPUs (AMD EPYC, Intel Xeon).", "r²SCAN+rVV10 force constants by finite differences in our DFT code (4 atoms): 50 s on 8 vCPUs (AMD EPYC)."]}